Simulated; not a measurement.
{"material": "amorphous Hf₀.₆Zr₀.₄O₂ on Ge", "family": "amorphous insulators on silicon, germanium and other cubic channels", "design": {"channel": "Ge", "host": "Hf", "guest": "Zr", "share": 0.4, "nitrogen": 0}, "what": "one periodic stack of amorphous Hf₀.₆Zr₀.₄O₂ and Ge(001), with two interfaces", "formula": "Hf24Zr16Ge88O96", "method": "A stack is periodic, with two abrupt interfaces on Ge(001), and has no native oxide, interlayer, hydrogen or fixed charge. The insulator has just enough extra anions to take the electrons of the faces' cut bonds. The insulator was melted and quenched between the faces by the learned potential PET-MAD, with every mass set to 25 u, under restraints that keep the channel whole, its back bonds free of anions, the anions apart and the film unpolarised. Then r²SCAN relaxed it for up to about eight steps at one k-point, with the channel's inner planes held, and lined up the two sides by the potentials at their atoms. The insulator's edges are medians over 6 cells of the glass alone, which PET-MAD quenched and r²SCAN relaxed. They are from PBE0 with 1/ε∞ of exact exchange, in one snapshot of PET-MAD's zero-point and 300 K vibrations. The channel's edges are HSE06's at r²SCAN's lattice, with the valence edge raised as spin–orbit coupling raises r²SCAN's. The code is our DFT code, but for the channel's lattice and spin–orbit shift and the glass's ε∞, which are VASP's.", "check_against_measurements": {"summary": "This method failed its check, against internal photoemission from one group on 12 channels and photoemission from seven groups on silicon. Between channels, a change in the insulator's conduction edge over the channel's valence edge was 0.68 eV off (root mean square), where 0.5 was allowed and predicting no change gives 0.70. A change of insulator was 0.69 eV off for electrons, against 0.64, and 0.87 for holes, against 0.92. Without silica, both were about twice as far off as predicting no change. Against internal photoemission, the conduction edges of insulators other than silica lay 0.5 eV too low on silicon, on average, and 0.5 eV too high on germanium. Barriers for holes were 0.7 eV too high on average, and Al₂O₃'s and HfO₂'s on silicon 0.9 to 2.3 eV too high. Nine of the alloy channels weren't compared, SiGe among them. The channel's gap, which the barrier for electrons subtracts, is unchecked, as are the density, the permittivity and the bonds.", "properties": {}}, "caveats": ["The potential feels no long-range field, and it sets where the ions near the interface end up, and so the interface's dipole. Melting eight pairs again in r²SCAN moved their mean barriers by up to 0.7 eV, and the standard errors leave that out.", "A stack has a gap if r²SCAN gives it over 0.3 eV at its one k-point. The others are averaged in, and the mean is unsound if they are the majority.", "By our own rule, a cell is partly crystallised if its cations' strongest Bragg peak is over half a perfect crystal's. Glassy ones have 0.15 to 0.4 of it, and some lie between.", "The hybrid's gaps of these glasses can miss those of real films by about 2 eV either way. Silica's is 9.9 eV against a measured 8.9 (Afanas'ev and Stesmans, 2000)."], "against_photoemission": "This very pair wasn't compared. In the check's HfO₂ on Ge, the insulator's conduction edge over the channel's valence edge is 0.52 eV above one group's measured value, and the barrier for holes is within 0.1 eV of what follows from that group's gap of the insulator. This design may miss by another amount.", "this_stack": {"electron_barrier_ev": 2.497, "hole_barrier_ev": 2.682, "r2scan_gap_at_one_k_point_ev": 0.449}, "mean_of_all_stacks": {"electron_barrier_ev": 2.346, "hole_barrier_ev": 2.833, "percent_with_a_gap": 100.0}, "partly_crystallised": false, "strongest_bragg_peak_of_the_cations": 0.255, "mean_atom_of_the_channel_faces": {"bonds_to_insulator_anions": 2.125, "bonds_to_insulator_cations": 0.0, "bonds_along_the_face": 0.0, "share_with_under_four_bonds": 0.0}, "largest_force_left_ev_angstrom": 0.578, "quench_ps": 14.1, "structure_from_learned_potential": {"lattice_angstrom": [[11.361, 0.0, 0.0], [0.0, 11.361, 0.0], [0.0, 0.0, 30.152]], "sites_fractional": [["Ge", 0.9514, 0.019, 0.4953], ["Ge", 0.276, 0.2477, 0.4778], ["Ge", 0.0148, 0.5276, 0.4631], ["Ge", 0.2659, 0.7938, 0.4757], ["Ge", 0.5013, 0.0001, 0.4854], ["Ge", 0.7161, 0.2169, 0.4624], ["Ge", 0.4655, 0.4888, 0.4724], ["Ge", 0.7969, 0.7631, 0.4697], ["Ge", 0.1318, 0.3691, 0.429], ["Ge", 0.3847, 0.1151, 0.4272], ["Ge", 0.1177, 0.9053, 0.4281], ["Ge", 0.3668, 0.6386, 0.4278], ["Ge", 0.6128, 0.3795, 0.4254], ["Ge", 0.8802, 0.1211, 0.4242], ["Ge", 0.6236, 0.8723, 0.4334], ["Ge", 0.8797, 0.6276, 0.4146], ["Ge", 0.0041, 0.2525, 0.3789], ["Ge", 0.2543, 0.0005, 0.3779], ["Ge", 0.0132, 0.7621, 0.3764], ["Ge", 0.25, 0.5007, 0.3794], ["Ge", 0.4976, 0.2493, 0.3777], ["Ge", 0.748, 0.9927, 0.38], ["Ge", 0.5027, 0.7513, 0.3805], ["Ge", 0.745, 0.4967, 0.3769], ["Ge", 0.125, 0.125, 0.3297], ["Ge", 0.375, 0.375, 0.3297], ["Ge", 0.125, 0.625, 0.3297], ["Ge", 0.375, 0.875, 0.3297], ["Ge", 0.625, 0.125, 0.3297], ["Ge", 0.875, 0.375, 0.3297], ["Ge", 0.625, 0.625, 0.3297], ["Ge", 0.875, 0.875, 0.3297], ["Ge", 0.0, 0.0, 0.2826], ["Ge", 0.25, 0.25, 0.2826], ["Ge", 0.0, 0.5, 0.2826], ["Ge", 0.25, 0.75, 0.2826], ["Ge", 0.5, 0.0, 0.2826], ["Ge", 0.75, 0.25, 0.2826], ["Ge", 0.5, 0.5, 0.2826], ["Ge", 0.75, 0.75, 0.2826], ["Ge", 0.125, 0.375, 0.2355], ["Ge", 0.375, 0.125, 0.2355], ["Ge", 0.125, 0.875, 0.2355], ["Ge", 0.375, 0.625, 0.2355], ["Ge", 0.625, 0.375, 0.2355], ["Ge", 0.875, 0.125, 0.2355], ["Ge", 0.625, 0.875, 0.2355], ["Ge", 0.875, 0.625, 0.2355], ["Ge", 0.0, 0.25, 0.1884], ["Ge", 0.25, 0.0, 0.1884], ["Ge", 0.0, 0.75, 0.1884], ["Ge", 0.25, 0.5, 0.1884], ["Ge", 0.5, 0.25, 0.1884], ["Ge", 0.75, 0.0, 0.1884], ["Ge", 0.5, 0.75, 0.1884], ["Ge", 0.75, 0.5, 0.1884], ["Ge", 0.125, 0.125, 0.1413], ["Ge", 0.375, 0.375, 0.1413], ["Ge", 0.125, 0.625, 0.1413], ["Ge", 0.375, 0.875, 0.1413], ["Ge", 0.625, 0.125, 0.1413], ["Ge", 0.875, 0.375, 0.1413], ["Ge", 0.625, 0.625, 0.1413], ["Ge", 0.875, 0.875, 0.1413], ["Ge", 0.997, 0.9987, 0.0964], ["Ge", 0.2544, 0.2474, 0.0945], ["Ge", 0.9935, 0.5009, 0.0917], ["Ge", 0.2484, 0.7563, 0.095], ["Ge", 0.5031, 0.9955, 0.0924], ["Ge", 0.746, 0.2547, 0.0928], ["Ge", 0.4948, 0.5043, 0.0959], ["Ge", 0.7559, 0.7492, 0.0902], ["Ge", 0.1297, 0.3746, 0.0501], ["Ge", 0.3726, 0.1179, 0.0465], ["Ge", 0.1134, 0.8719, 0.0494], ["Ge", 0.3787, 0.636, 0.0506], ["Ge", 0.6075, 0.3789, 0.0475], ["Ge", 0.8733, 0.119, 0.0501], ["Ge", 0.6381, 0.8831, 0.0422], ["Ge", 0.8633, 0.6129, 0.038], ["Ge", 0.0112, 0.2356, 0.0079], ["Ge", 0.2121, 0.0197, 0.0031], ["Ge", 0.0219, 0.7254, 0.9999], ["Ge", 0.2389, 0.5221, 0.0083], ["Ge", 0.5057, 0.2336, 0.9994], ["Ge", 0.7386, 0.0399, 0.992], ["Ge", 0.5199, 0.7391, 0.0028], ["Ge", 0.6984, 0.5054, 0.991], ["O", 0.6538, 0.1771, 0.9878], ["Hf", 0.6669, 0.5839, 0.6588], ["O", 0.5893, 0.419, 0.7932], ["O", 0.4978, 0.0316, 0.5462], ["O", 0.6519, 0.7756, 0.6682], ["O", 0.6447, 0.0938, 0.4909], ["Hf", 0.8948, 0.5814, 0.8309], ["Zr", 0.8738, 0.3414, 0.6425], ["O", 0.6051, 0.0312, 0.7941], ["O", 0.3347, 0.801, 0.7766], ["O", 0.0303, 0.2798, 0.7934], ["O", 0.4402, 0.3322, 0.6193], ["O", 0.0512, 0.1934, 0.5603], ["O", 0.8549, 0.0519, 0.5412], ["Hf", 0.1413, 0.1017, 0.9045], ["O", 0.7093, 0.572, 0.8573], ["Hf", 0.8151, 0.8432, 0.6286], ["O", 0.2724, 0.5779, 0.7742], ["O", 0.012, 0.8685, 0.7758], ["O", 0.1607, 0.7513, 0.827], ["O", 0.9189, 0.1151, 0.7372], ["Hf", 0.3931, 0.6836, 0.646], ["Zr", 0.0016, 0.0547, 0.5993], ["O", 0.1853, 0.1682, 0.7227], ["O", 0.7881, 0.0675, 0.9365], ["O", 0.8937, 0.0009, 0.6535], ["O", 0.0221, 0.4774, 0.8503], ["O", 0.1305, 0.6179, 0.9872], ["O", 0.1405, 0.0326, 0.6365], ["O", 0.4063, 0.157, 0.6927], ["O", 0.9166, 0.8672, 0.4814], ["O", 0.911, 0.3026, 0.9717], ["O", 0.2695, 0.5598, 0.642], ["O", 0.9899, 0.1895, 0.8893], ["Hf", 0.0945, 0.7983, 0.8894], ["O", 0.4047, 0.3586, 0.7305], ["Hf", 0.9564, 0.5446, 0.7226], ["O", 0.4452, 0.6483, 0.7071], ["O", 0.3028, 0.0439, 0.8769], ["O", 0.757, 0.2441, 0.7886], ["Zr", 0.0322, 0.7819, 0.5332], ["O", 0.248, 0.7812, 0.6207], ["Hf", 0.423, 0.1817, 0.5807], ["O", 0.7119, 0.869, 0.8571], ["O", 0.5873, 0.4623, 0.7072], ["O", 0.941, 0.4566, 0.5079], ["O", 0.5726, 0.1341, 0.625], ["O", 0.6356, 0.2153, 0.8805], ["Hf", 0.2653, 0.0331, 0.6842], ["O", 0.8119, 0.3471, 0.8701], ["O", 0.7734, 0.6042, 0.7147], ["O", 0.0694, 0.9718, 0.5315], ["O", 0.6916, 0.9523, 0.6026], ["O", 0.4679, 0.3829, 0.8808], ["Zr", 0.1162, 0.6312, 0.6378], ["O", 0.0015, 0.2304, 0.6586], ["O", 0.1088, 0.1325, 0.9769], ["Hf", 0.5099, 0.2897, 0.6784], ["Hf", 0.0345, 0.2559, 0.7239], ["Hf", 0.4288, 0.1771, 0.8825], ["O", 0.819, 0.2143, 0.597], ["O", 0.3428, 0.0356, 0.7602], ["Hf", 0.7182, 0.3869, 0.7475], ["O", 0.2542, 0.5391, 0.8587], ["O", 0.8726, 0.3694, 0.7105], ["Zr", 0.8827, 0.8798, 0.8216], ["Zr", 0.4608, 0.9149, 0.7513], ["O", 0.8091, 0.9307, 0.7562], ["Hf", 0.9721, 0.9533, 0.7135], ["Hf", 0.3345, 0.8848, 0.5743], ["Zr", 0.9254, 0.2931, 0.5411], ["O", 0.5214, 0.5786, 0.6203], ["O", 0.6607, 0.2349, 0.7107], ["Hf", 0.1422, 0.4598, 0.8007], ["O", 0.4704, 0.8193, 0.6048], ["Zr", 0.6331, 0.4013, 0.8562], ["O", 0.4739, 0.7916, 0.8617], ["Hf", 0.5448, 0.9634, 0.6442], ["Zr", 0.3048, 0.4155, 0.8991], ["Zr", 0.5672, 0.4358, 0.5751], ["Zr", 0.3866, 0.898, 0.9089], ["Hf", 0.9067, 0.2313, 0.8323], ["O", 0.3529, 0.3821, 0.472], ["O", 0.5671, 0.261, 0.5536], ["O", 0.0777, 0.6571, 0.4853], ["O", 0.7682, 0.2586, 0.5151], ["O", 0.2463, 0.2504, 0.8964], ["O", 0.6968, 0.4102, 0.944], ["O", 0.9824, 0.5155, 0.6575], ["O", 0.0605, 0.9603, 0.8743], ["O", 0.3629, 0.0294, 0.6166], ["O", 0.3062, 0.4703, 0.9604], ["O", 0.837, 0.0596, 0.8334], ["Hf", 0.6901, 0.1202, 0.5621], ["O", 0.4847, 0.608, 0.8126], ["O", 0.0122, 0.7921, 0.9486], ["O", 0.6055, 0.6272, 0.9755], ["O", 0.4361, 0.2323, 0.9488], ["O", 0.3823, 0.8861, 0.5033], ["O", 0.5207, 0.0209, 0.8961], ["O", 0.4467, 0.1959, 0.8183], ["O", 0.7124, 0.4904, 0.5477], ["O", 0.7011, 0.4203, 0.6341], ["O", 0.8421, 0.4777, 0.7818], ["O", 0.03, 0.6451, 0.5781], ["Zr", 0.7257, 0.0954, 0.7488], ["O", 0.9407, 0.7423, 0.8611], ["O", 0.5877, 0.789, 0.771], ["Hf", 0.3301, 0.6924, 0.8341], ["O", 0.0899, 0.4273, 0.7353], ["Zr", 0.3402, 0.217, 0.7663], ["O", 0.8849, 0.8051, 0.691], ["O", 0.9553, 0.8621, 0.5903], ["O", 0.1496, 0.9136, 0.7139], ["O", 0.8426, 0.7038, 0.5229], ["O", 0.0908, 0.6752, 0.7029], ["Hf", 0.6625, 0.0403, 0.8561], ["Hf", 0.4432, 0.5252, 0.7535], ["Hf", 0.8602, 0.5664, 0.5634], ["O", 0.9369, 0.4149, 0.5877], ["O", 0.2177, 0.7821, 0.5341], ["O", 0.4024, 0.899, 0.6876], ["O", 0.0232, 0.6186, 0.7806], ["O", 0.2706, 0.7653, 0.8974], ["O", 0.7936, 0.7256, 0.7962], ["O", 0.2566, 0.3313, 0.8055], ["O", 0.4735, 0.5164, 0.5293], ["Hf", 0.6242, 0.7201, 0.8319], ["O", 0.451, 0.8321, 0.9648], ["O", 0.3041, 0.2084, 0.534], ["Zr", 0.7872, 0.2546, 0.929], ["Zr", 0.1551, 0.7614, 0.7591], ["Zr", 0.7327, 0.7812, 0.7303], ["O", 0.6152, 0.9827, 0.7075], ["O", 0.7931, 0.6577, 0.6163], ["O", 0.2349, 0.9702, 0.9486]]}, "structure_after_r2scan": {"lattice_angstrom": [[11.361, 0.0, 0.0], [0.0, 11.361, 0.0], [0.0, 0.0, 30.152]], "sites_fractional": [["Ge", 0.9505, 0.0068, 0.485], ["Ge", 0.2784, 0.2504, 0.4735], ["Ge", 0.012, 0.528, 0.4589], ["Ge", 0.2629, 0.8119, 0.4767], ["Ge", 0.4978, 0.0011, 0.4846], ["Ge", 0.7196, 0.2279, 0.4587], ["Ge", 0.4617, 0.4927, 0.4682], ["Ge", 0.7892, 0.7499, 0.4677], ["Ge", 0.1309, 0.3708, 0.4275], ["Ge", 0.384, 0.1132, 0.4256], ["Ge", 0.1135, 0.916, 0.4274], ["Ge", 0.3614, 0.6494, 0.4285], ["Ge", 0.613, 0.3862, 0.4237], ["Ge", 0.8746, 0.1263, 0.4204], ["Ge", 0.6192, 0.8684, 0.4351], ["Ge", 0.8786, 0.6284, 0.4109], ["Ge", 0.0055, 0.2531, 0.3772], ["Ge", 0.254, 0.9999, 0.376], ["Ge", 0.016, 0.7657, 0.3756], ["Ge", 0.2512, 0.5033, 0.3791], ["Ge", 0.4982, 0.2497, 0.3772], ["Ge", 0.7446, 0.9892, 0.3796], ["Ge", 0.5011, 0.7519, 0.3794], ["Ge", 0.7456, 0.4963, 0.3746], ["Ge", 0.125, 0.125, 0.3297], ["Ge", 0.375, 0.375, 0.3297], ["Ge", 0.125, 0.625, 0.3297], ["Ge", 0.375, 0.875, 0.3297], ["Ge", 0.625, 0.125, 0.3297], ["Ge", 0.875, 0.375, 0.3297], ["Ge", 0.625, 0.625, 0.3297], ["Ge", 0.875, 0.875, 0.3297], ["Ge", 0.0, 0.0, 0.2826], ["Ge", 0.25, 0.25, 0.2826], ["Ge", 0.0, 0.5, 0.2826], ["Ge", 0.25, 0.75, 0.2826], ["Ge", 0.5, 0.0, 0.2826], ["Ge", 0.75, 0.25, 0.2826], ["Ge", 0.5, 0.5, 0.2826], ["Ge", 0.75, 0.75, 0.2826], ["Ge", 0.125, 0.375, 0.2355], ["Ge", 0.375, 0.125, 0.2355], ["Ge", 0.125, 0.875, 0.2355], ["Ge", 0.375, 0.625, 0.2355], ["Ge", 0.625, 0.375, 0.2355], ["Ge", 0.875, 0.125, 0.2355], ["Ge", 0.625, 0.875, 0.2355], ["Ge", 0.875, 0.625, 0.2355], ["Ge", 0.0, 0.25, 0.1884], ["Ge", 0.25, 0.0, 0.1884], ["Ge", 0.0, 0.75, 0.1884], ["Ge", 0.25, 0.5, 0.1884], ["Ge", 0.5, 0.25, 0.1884], ["Ge", 0.75, 0.0, 0.1884], ["Ge", 0.5, 0.75, 0.1884], ["Ge", 0.75, 0.5, 0.1884], ["Ge", 0.125, 0.125, 0.1413], ["Ge", 0.375, 0.375, 0.1413], ["Ge", 0.125, 0.625, 0.1413], ["Ge", 0.375, 0.875, 0.1413], ["Ge", 0.625, 0.125, 0.1413], ["Ge", 0.875, 0.375, 0.1413], ["Ge", 0.625, 0.625, 0.1413], ["Ge", 0.875, 0.875, 0.1413], ["Ge", 0.9957, 0.9983, 0.095], ["Ge", 0.2502, 0.2504, 0.0936], ["Ge", 0.9943, 0.4999, 0.092], ["Ge", 0.2468, 0.7574, 0.095], ["Ge", 0.5, 0.9995, 0.0924], ["Ge", 0.7454, 0.2531, 0.0925], ["Ge", 0.4924, 0.5053, 0.0966], ["Ge", 0.754, 0.7528, 0.0908], ["Ge", 0.1241, 0.3739, 0.0462], ["Ge", 0.3697, 0.1215, 0.0451], ["Ge", 0.1142, 0.8726, 0.047], ["Ge", 0.374, 0.6342, 0.0502], ["Ge", 0.6041, 0.3781, 0.0487], ["Ge", 0.872, 0.1193, 0.047], ["Ge", 0.632, 0.8848, 0.0423], ["Ge", 0.8671, 0.6188, 0.0404], ["Ge", 0.0084, 0.2308, 0.0023], ["Ge", 0.2138, 0.0206, 0.0013], ["Ge", 0.0215, 0.725, 0.9983], ["Ge", 0.2354, 0.5233, 0.006], ["Ge", 0.5015, 0.2374, 0.9975], ["Ge", 0.7331, 0.0381, 0.9891], ["Ge", 0.5155, 0.7394, 0.0034], ["Ge", 0.6997, 0.5168, 0.9995], ["O", 0.6495, 0.1772, 0.9853], ["Hf", 0.6707, 0.5885, 0.6513], ["O", 0.5766, 0.4353, 0.7771], ["O", 0.5226, 0.042, 0.5434], ["O", 0.6372, 0.7781, 0.6629], ["O", 0.6497, 0.1021, 0.4834], ["Hf", 0.8736, 0.576, 0.8259], ["Zr", 0.8903, 0.3364, 0.6355], ["O", 0.5967, 0.0257, 0.8024], ["O", 0.3184, 0.7989, 0.772], ["O", 0.0161, 0.2865, 0.7899], ["O", 0.4442, 0.3303, 0.6144], ["O", 0.06, 0.1818, 0.5494], ["O", 0.8541, 0.0397, 0.5326], ["Hf", 0.1519, 0.0976, 0.9005], ["O", 0.6943, 0.5566, 0.8466], ["Hf", 0.8128, 0.85, 0.6254], ["O", 0.2541, 0.5794, 0.7695], ["O", 0.002, 0.867, 0.7725], ["O", 0.1472, 0.7449, 0.8234], ["O", 0.9063, 0.1194, 0.7353], ["Hf", 0.3883, 0.6696, 0.6401], ["Zr", 0.0008, 0.0463, 0.5884], ["O", 0.1777, 0.1626, 0.7201], ["O", 0.7639, 0.0555, 0.9305], ["O", 0.9125, 0.0025, 0.6483], ["O", 0.0014, 0.4731, 0.846], ["O", 0.1288, 0.6186, 0.9828], ["O", 0.1602, 0.002, 0.6162], ["O", 0.3908, 0.1528, 0.6936], ["O", 0.9086, 0.8563, 0.4746], ["O", 0.9119, 0.2752, 0.9602], ["O", 0.2638, 0.548, 0.6357], ["O", 0.0141, 0.1855, 0.8782], ["Hf", 0.0827, 0.7892, 0.887], ["O", 0.4042, 0.3619, 0.7239], ["Hf", 0.9445, 0.5432, 0.7188], ["O", 0.4473, 0.6304, 0.7005], ["O", 0.307, 0.043, 0.8713], ["O", 0.7351, 0.2574, 0.7917], ["Zr", 0.0216, 0.7706, 0.5288], ["O", 0.2313, 0.7681, 0.6232], ["Hf", 0.4343, 0.1822, 0.5763], ["O", 0.7071, 0.8536, 0.857], ["O", 0.6106, 0.4308, 0.6844], ["O", 0.9356, 0.4582, 0.5029], ["O", 0.5672, 0.137, 0.6294], ["O", 0.6258, 0.2061, 0.8789], ["Hf", 0.2531, 0.0357, 0.6775], ["O", 0.797, 0.3404, 0.8698], ["O", 0.761, 0.6095, 0.709], ["O", 0.063, 0.9613, 0.5242], ["O", 0.6882, 0.9594, 0.6025], ["O", 0.4772, 0.3929, 0.8771], ["Zr", 0.1092, 0.6226, 0.634], ["O", 0.0186, 0.2329, 0.6549], ["O", 0.112, 0.1302, 0.9732], ["Hf", 0.5069, 0.2752, 0.6734], ["Hf", 0.0286, 0.2537, 0.7221], ["Hf", 0.4332, 0.1761, 0.8797], ["O", 0.8399, 0.2041, 0.5909], ["O", 0.3465, 0.046, 0.7708], ["Hf", 0.7102, 0.381, 0.7378], ["O", 0.2462, 0.5313, 0.8553], ["O", 0.865, 0.3611, 0.7027], ["Zr", 0.8697, 0.8721, 0.8179], ["Zr", 0.4463, 0.9189, 0.7536], ["O", 0.7965, 0.9307, 0.7557], ["Hf", 0.9573, 0.9582, 0.7122], ["Hf", 0.2934, 0.891, 0.5809], ["Zr", 0.9413, 0.2927, 0.533], ["O", 0.5237, 0.5796, 0.6126], ["O", 0.6435, 0.2183, 0.7155], ["Hf", 0.1253, 0.4579, 0.798], ["O", 0.4454, 0.8233, 0.605], ["Zr", 0.6184, 0.3681, 0.8382], ["O", 0.4624, 0.7911, 0.8567], ["Hf", 0.5363, 0.9606, 0.6442], ["Zr", 0.3143, 0.4177, 0.8976], ["Zr", 0.5749, 0.4393, 0.5678], ["Zr", 0.3822, 0.8917, 0.9072], ["Hf", 0.9029, 0.2329, 0.8328], ["O", 0.3608, 0.3772, 0.4597], ["O", 0.5844, 0.2626, 0.5523], ["O", 0.079, 0.6553, 0.4809], ["O", 0.7792, 0.2594, 0.5119], ["O", 0.2581, 0.2524, 0.8922], ["O", 0.7083, 0.4229, 0.9527], ["O", 0.9705, 0.5126, 0.6527], ["O", 0.0645, 0.9533, 0.8752], ["O", 0.3708, 0.038, 0.6148], ["O", 0.3073, 0.4728, 0.9585], ["O", 0.8266, 0.06, 0.8298], ["Hf", 0.6993, 0.1176, 0.5543], ["O", 0.4656, 0.6057, 0.8095], ["O", 0.001, 0.7862, 0.9462], ["O", 0.6089, 0.6318, 0.9783], ["O", 0.4421, 0.2397, 0.9446], ["O", 0.3675, 0.9094, 0.5073], ["O", 0.5151, 0.0158, 0.8987], ["O", 0.4635, 0.2336, 0.8163], ["O", 0.7027, 0.503, 0.5316], ["O", 0.7399, 0.4536, 0.6134], ["O", 0.834, 0.4755, 0.7734], ["O", 0.0209, 0.6401, 0.5752], ["Zr", 0.7088, 0.0924, 0.7584], ["O", 0.9303, 0.7357, 0.8562], ["O", 0.5708, 0.7834, 0.7688], ["Hf", 0.3155, 0.691, 0.832], ["O", 0.0777, 0.4274, 0.731], ["Zr", 0.3417, 0.2217, 0.7629], ["O", 0.8663, 0.8145, 0.689], ["O", 0.947, 0.8621, 0.5842], ["O", 0.1339, 0.9222, 0.7075], ["O", 0.842, 0.6953, 0.5204], ["O", 0.0776, 0.6742, 0.6981], ["Hf", 0.6704, 0.024, 0.8684], ["Hf", 0.4196, 0.5248, 0.751], ["Hf", 0.8474, 0.5532, 0.5629], ["O", 0.956, 0.4091, 0.5806], ["O", 0.21, 0.7816, 0.5336], ["O", 0.3859, 0.9122, 0.6888], ["O", 0.0107, 0.6164, 0.7762], ["O", 0.2596, 0.7627, 0.8942], ["O", 0.78, 0.7235, 0.7912], ["O", 0.2466, 0.3338, 0.7969], ["O", 0.4591, 0.5023, 0.526], ["Hf", 0.61, 0.7108, 0.8282], ["O", 0.4511, 0.8171, 0.9599], ["O", 0.3188, 0.2151, 0.529], ["Zr", 0.7578, 0.2699, 0.9306], ["Zr", 0.1403, 0.7582, 0.7557], ["Zr", 0.7114, 0.7878, 0.7265], ["O", 0.6046, 0.9701, 0.7108], ["O", 0.788, 0.6747, 0.6098], ["O", 0.2464, 0.9735, 0.947]]}, "definitions": "The barrier for holes is the channel's valence edge less the insulator's, and that for electrons is the insulator's conduction edge less the channel's. By our own rule, the glass's valence edge passes over one filled level for every 20 anions, which in oxides usually puts it 0.2 to 0.7 eV under the highest, and with nitrogen can put it further. Its conduction edge passes over up to as many empty levels that are spread over fewer than ten atoms.", "run_times": ["r²SCAN and HSE06 on the channel's crystal in our DFT code (8 atoms): 44 s on 16 vCPUs (Intel Xeon).", "melt, quench and vibrations of the glass with PET-MAD, 6 runs (99 atoms): 1,323 to 3,395 s each on 4 vCPUs (AMD EPYC, Intel Xeon).", "r²SCAN relaxation of the glass in our DFT code, 6 runs (99 atoms): 97 to 280 s each on 16 vCPUs (AMD EPYC, Intel Xeon).", "levels of the glass in our DFT code, once with HSE06 and twice with dielectric-dependent PBE0, 6 runs (99 atoms): 339 to 911 s each on 16 vCPUs (AMD EPYC, Intel Xeon).", "melt and quench of the insulator on the channel with PET-MAD, 10 runs (224 atoms): 1,032 to 2,137 s each on 16 vCPUs (AMD EPYC).", "r²SCAN relaxation of the stack in our DFT code, 10 runs (224 atoms): 216 to 838 s each on 16 vCPUs (AMD EPYC, Intel Xeon)."]}